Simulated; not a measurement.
{"property": "binding energies and charge levels of a defect pair", "host": "zircon, ZrSiO₄", "formula": "ZrSiO4", "space_group": "I4_1/amd", "defect": "Al on a site of Si next to P on a site of Si", "symbol": "Al_Si–P_Si", "method": "The defects' values and the gaps are calculated by DFT, and not measured. The main ones are the hybrid HSE06's, with PBE0's and r²SCAN's beside them where those were obtained. The program is the DFT code, a plane-wave PAW code, at 420 eV, with one mean-value k-point in each supercell. In every functional the cell is held at r²SCAN's lattice, and the host's sites and the distances between them are r²SCAN's. At each charge r²SCAN relaxed many starts in the small cell (sites, bonds made or broken, spins and random moves), and the best of those in the main cell. HSE06 then relaxed the best few at the charges that might be stable, with further starts where a carrier might settle on one atom. PBE0, whose gap is wider, relaxed HSE06's lowest states again. Charged cells have Kumagai and Oba's correction (Phys. Rev. B 89, 195205), by our own code, with the static permittivity. Band edges are the perfect crystal's in the same functional, a hybrid's from a coarse mesh plus r²SCAN's change to a fine one, and they aren't shifted to the measured gap. As a check of the size, r²SCAN's lowest structures were relaxed again in the large cell. There is no spin–orbit coupling, dispersion term or vibrational energy. Each run's spin is collinear and fixed. Open shells with no net spin were tried only on dangling bonds in a covalent crystal, or where some moments had turned over by themselves. Holes on separate anions were mostly tried only with parallel spins, so their net spin is undecided.", "known_error": "Against 60 measured levels of pairs, most of them in Si and none a deep one in an oxide, this method's HSE06 missed by 0.09 eV on average and by at most 0.42, so close levels or spins may be in the wrong order, and 14 of the 60 came out metastable or at or beyond a band's edge. Against 18 measured binding energies HSE06 missed by 0.21 eV on average and by at most 0.74, nearly always binding too strongly. Other functionals' values weren't checked against measurements. Levels in wide-gap oxides and nitrides are probably less sure, since they move with the share of exact exchange. The large cell moved about 95% of r²SCAN's levels and bindings by 0.09 eV or less, though it tends to move a layered host's further. Searching 61 defects again, with three times the random moves, found a lower state in HSE06 for 5 of them, by 0.2 to 0.5 eV, and at 7 of 183 stable charges.", "definitions": "The two parts are nearest neighbours of their kinds of site, and an interstitial lies beside its partner or on an atom beside it. A binding energy is the separate parts' energy less the pair's, so it's positive where they attract. At a fixed charge the parts share it in the cheapest way that their counted states allow, which may leave a hole (h⁺) or an electron (e⁻) to the crystal. At a given Fermi level each has its own stable charge, and electrons come and go at that level. A neutral defect is the lowest of its neutral state and its charged ones with their carriers given to the crystal, at the band's edge or self-trapped. Each charge has the lowest sites, shape and spin that were found for it, so a level may join states on unlike sites. Levels are thermodynamic. Stable charges, structures and unlabelled values are HSE06's. A level at or just beyond an edge is of a localised state, and may lie inside the real gap, above all where HSE06's is too narrow. Another functional's values are for the same charges, from its own valence band, and may lie outside its own gap. They're left out where no such state was obtained in it, or its lowest isn't counted. A state isn't counted if a carrier has over 30% of its weight spread on the far half of the atoms, so shallow, hydrogen-like levels are missing, and such a donor or acceptor shows as charged across the gap. Nor is one in which the host breaks down at an extreme charge, by joining its anions with more holes than the parts bring or by further atoms leaving their sites, though most that have a milder charge's shape do count, as do most pairs with v_O at +2. Such states weren't searched in full. A state's energy is its cell's less the perfect cell's, with its electrons exchanged at the valence band's top and no reservoir for its atoms. Its nearest atoms are in Å from its middle. An atom's moment is the spin in its share of the cell, which can be a neighbour's dangling bond's. A small v is a vacancy.", "notes_with_values_in_HSE06_unless_they_name_another_method": ["Some of these results are doubtful; see the notes after them."], "band_gap_eV": {"HSE06": 6.45, "PBE0": 7.23, "r2SCAN": 5.24}, "binding_energies": {"at_fixed_charge": [{"reaction": "Al_Si(0) + P_Si(+1) → Al_Si–P_Si(+1)", "binding_eV": {"HSE06": 0.05, "PBE0": 0.05, "r2SCAN": 0.03}}, {"reaction": "Al_Si(-1) + P_Si(+1) → Al_Si–P_Si(0)", "binding_eV": {"HSE06": 0.26, "PBE0": 0.26, "r2SCAN": 0.26, "r2SCAN_in_the_large_cell": 0.26}}, {"reaction": "Al_Si(-1) + P_Si(-1) → Al_Si–P_Si(-2)", "binding_eV": {"HSE06": -0.17, "PBE0": -0.17, "r2SCAN": -0.16, "r2SCAN_in_the_large_cell": -0.14}}], "by_fermi_level_in_HSE06": [{"fermi_level": "the valence band's top", "reaction": "Al_Si(+1) + P_Si(+1) + e⁻ → Al_Si–P_Si(+1)", "doubt": "Undecided, since in HSE06 it would move by -1.8 eV with the rearranged states that aren't counted.", "binding_eV": {"HSE06": -0.15}}, {"fermi_level": "mid-gap", "reaction": "Al_Si(-1) + P_Si(+1) → Al_Si–P_Si(0)", "binding_eV": {"HSE06": 0.26}}, {"fermi_level": "the host's own trapped electron's", "reaction": "Al_Si(-1) + P_Si(-3) → Al_Si–P_Si(-2) + 2 e⁻", "binding_eV": {"HSE06": -0.46}}], "between_neutral_defects_in_HSE06": {"binding_eV": {"HSE06": 5.62}, "with_their_carriers_in_the_crystal": []}}, "stable_charges_in_HSE06": [1, 0, -2], "charge_transition_levels": [{"transition": "(+1/0)", "above_valence_band_eV": {"HSE06": 0.39, "PBE0": 0.78, "r2SCAN": -0.12}, "below_conduction_band_in_HSE06_eV": 6.06}, {"transition": "(0/-2)", "above_valence_band_eV": {"HSE06": 5.82, "PBE0": 6.22, "r2SCAN": 5.0, "r2SCAN_in_the_large_cell": 4.99}, "below_conduction_band_in_HSE06_eV": 0.63}], "levels_of_metastable_charges_between": [{"transition": "(0/-1)", "above_valence_band_eV": {"HSE06": 6.14, "r2SCAN": 5.26}, "below_conduction_band_in_HSE06_eV": 0.31}, {"transition": "(-1/-2)", "above_valence_band_eV": {"HSE06": 5.5, "r2SCAN": 4.75}, "below_conduction_band_in_HSE06_eV": 0.95}], "parts_alone": {"Al_Si": {"stable_charges_in_HSE06": [1, 0, -1], "charge_transition_levels": [{"transition": "(+1/0)", "above_valence_band_eV": {"HSE06": 0.19, "PBE0": 0.58}, "below_conduction_band_in_HSE06_eV": 6.26}, {"transition": "(0/-1)", "above_valence_band_eV": {"HSE06": 0.6, "PBE0": 0.99, "r2SCAN": 0.11, "r2SCAN_in_the_large_cell": 0.13}, "below_conduction_band_in_HSE06_eV": 5.85}]}, "P_Si": {"stable_charges_in_HSE06": [1, -1, -3], "charge_transition_levels": [{"transition": "(+1/-1)", "above_valence_band_eV": {"HSE06": 5.6, "PBE0": 6.0, "r2SCAN": 4.79, "r2SCAN_in_the_large_cell": 4.79}, "below_conduction_band_in_HSE06_eV": 0.85}, {"transition": "(-1/-3)", "above_valence_band_eV": {"HSE06": 6.22, "PBE0": 6.62, "r2SCAN": 5.37, "r2SCAN_in_the_large_cell": 5.39}, "below_conduction_band_in_HSE06_eV": 0.23}], "levels_of_metastable_charges_between": [{"transition": "(+1/0)", "above_valence_band_eV": {"HSE06": 5.96, "PBE0": 6.35, "r2SCAN": 5.07, "r2SCAN_in_the_large_cell": 5.07}, "below_conduction_band_in_HSE06_eV": 0.5}, {"transition": "(0/-1)", "above_valence_band_eV": {"HSE06": 5.25, "PBE0": 5.65, "r2SCAN": 4.52, "r2SCAN_in_the_large_cell": 4.51}, "below_conduction_band_in_HSE06_eV": 1.2}, {"transition": "(-2/-3)", "above_valence_band_eV": {"HSE06": 5.42, "r2SCAN": 4.68}, "below_conduction_band_in_HSE06_eV": 1.04}]}}, "states": [{"method": "HSE06", "charge": 2, "stable_for_fermi_levels_eV": null, "net_spin_μB": 2, "structure": "One Al lies on a 4-fold site of Si, with 4 O at 1.68 to 1.80 Å. One P lies on a 4-fold site of Si, with 4 O at 1.53 to 1.54 Å. Those two atoms are 3.49 Å apart. Its largest moments, in μB, are 0.86 on O and 0.84 on O.", "energy_eV": {"HSE06": -19.945}, "of_which_Kumagai_Oba_correction_eV": 0.447}, {"method": "HSE06", "charge": 1, "stable_for_fermi_levels_eV": [0.0, 0.39], "net_spin_μB": 1, "structure": "One Al lies on a 4-fold site of Si, with 4 O at 1.71 to 1.82 Å. One P lies on a 4-fold site of Si, with 4 O at 1.54 Å. Those two atoms are 3.47 Å apart. Its largest moments, in μB, are 0.85 on O.", "energy_eV": {"HSE06": -19.991}, "of_which_Kumagai_Oba_correction_eV": 0.109, "nearest_atoms": ["Al 0.00 1.58 -0.72", "P 0.00 -1.58 0.72", "O 1.18 -1.56 -0.26", "O -1.18 -1.56 -0.27", "O 0.00 -2.76 1.71", "O 0.00 -0.41 1.73", "O 0.00 0.44 -1.99", "O -1.27 1.72 0.41", "O 1.27 1.72 0.41", "O 0.00 2.98 -1.88", "Zr 0.00 1.80 2.21"], "next_state_found": {"method": "HSE06", "higher_by_eV": {"HSE06": 0.05}, "net_spin_μB": 1, "structure": "One Al lies on a 4-fold site of Si, with 4 O at 1.70 to 1.82 Å. One P lies on a 4-fold site of Si, with 4 O at 1.53 to 1.54 Å. Those two atoms are 3.65 Å apart. Its largest moments, in μB, are 0.86 on O."}}, {"method": "HSE06", "charge": 0, "stable_for_fermi_levels_eV": [0.39, 5.82], "net_spin_μB": 0, "structure": "One Al lies on a 4-fold site of Si, with 4 O at 1.73 Å. One P lies on a 4-fold site of Si, with 4 O at 1.53 to 1.54 Å. Those two atoms are 3.63 Å apart.", "energy_eV": {"HSE06": -19.604}, "of_which_Kumagai_Oba_correction_eV": 0, "nearest_atoms": ["Al 0.00 1.65 -0.75", "P 0.00 -1.65 0.75", "O 1.18 -1.65 -0.23", "O -1.18 -1.65 -0.23", "O 0.00 -0.49 1.76", "O 0.00 -2.84 1.73", "O 0.00 2.91 -1.94", "O -1.26 1.66 0.44", "O 1.26 1.66 0.44", "O 0.00 0.37 -1.92", "Zr 0.00 1.71 2.22", "Zr 0.00 1.67 -3.73"]}, {"method": "HSE06", "charge": -1, "stable_for_fermi_levels_eV": null, "net_spin_μB": 1, "structure": "One P lies on a 4-fold site of Si, with 4 O at 1.52 to 1.54 Å. One Al lies on a 4-fold site of Si, with 4 O at 1.73 Å. Those two atoms are 3.63 Å apart. Its largest moments, in μB, are 0.71 on Zr.", "energy_eV": {"HSE06": -13.462}, "of_which_Kumagai_Oba_correction_eV": 0.1}, {"method": "HSE06", "charge": -2, "stable_for_fermi_levels_eV": [5.82, 6.45], "net_spin_μB": 0, "structure": "One P lies between the sites, with 3 O at 1.57 to 1.60 Å and 1 Al at 2.38 Å. One Al lies on a 4-fold site of Si, with 4 O at 1.77 to 1.80 Å and 1 P at 2.38 Å. A 4-fold site of Si is empty, 1.10 Å from the P and 3.48 Å from the Al. Those two atoms are 2.38 Å apart.", "energy_eV": {"HSE06": -7.958}, "of_which_Kumagai_Oba_correction_eV": 0.462, "nearest_atoms": ["P 0.00 -0.39 -0.17", "Al 0.00 1.78 0.82", "O 0.00 -0.21 -1.73", "O 1.18 -1.29 0.43", "O -1.18 -1.29 0.43", "O -1.29 2.09 -0.36", "O 1.29 2.09 -0.36", "O -0.01 0.66 2.21", "O -0.01 3.13 2.00", "O 0.01 -2.69 -1.92", "Zr 0.00 -1.37 2.50", "Zr 0.00 -1.50 -3.54"], "next_state_found": {"method": "HSE06", "higher_by_eV": {"HSE06": 0.63}, "net_spin_μB": 0, "structure": "One P lies 0.32 Å from a 4-fold site of Si, with 3 O at 1.64 to 1.66 Å. One Al lies on a 4-fold site of Si, with 4 O at 1.73 Å. Those two atoms are 3.69 Å apart."}}], "search": {"charges_tried": [-6, -5, -4, -3, -2, -1, 0, 1, 2], "r2SCAN_relaxations_in_the_small_cell": 450, "r2SCAN_relaxations_in_the_main_cell": 54, "HSE06_relaxations": 33}, "host_crystal": {"lattice": "relaxed in r²SCAN", "primitive_cell_Å": ["3.3118 3.3118 2.9941", "-3.3118 -3.3118 2.9941", "3.3118 -3.3118 -2.9941"], "atoms_Å": ["Zr 0.0000 -1.6559 0.7485", "Zr 3.3118 -1.6559 2.2456", "Si 3.3118 -1.6559 -0.7485", "Si 0.0000 -1.6559 3.7426", "O 3.3118 -2.8747 -1.8211", "O 0.0000 -0.4371 4.8152", "O 1.2188 -1.6559 2.6700", "O 2.0930 -1.6559 0.3241", "O 0.0000 -3.7489 1.1729", "O 3.3118 0.4371 1.8211", "O -1.2188 -1.6559 2.6700", "O 4.5306 -1.6559 0.3241"], "static_permittivity_in_r2SCAN_xx_yy_zz": [12.6, 12.6, 11.9], "supercells": {"small": {"atoms": 96, "nearest_image_Å": 11.1}, "main": {"atoms": 180, "nearest_image_Å": 13.8, "matrix": [[-3, -2, -2], [2, 0, -1], [0, -1, 2]], "k_point": [0.23, -0.23, -0.25]}, "large": {"atoms": 360, "nearest_image_Å": 16}}}, "notes_on_the_results": {"notes_with_values_in_HSE06_unless_they_name_another_method": ["Al_Si(+2) has a state in which atoms of the host have joined or left their sites to take the further holes, which isn't counted. It would lie under the less positive charges for a Fermi level below 0.87 eV.", "P_Si(-3) has more electrons than such parts usually hold, near the conduction band, so some may be the host's own.", "In HSE06 the host traps an electron by itself, 0.09 eV from the band's edge, so a further one that a defect holds no more than 0.05 eV deeper isn't counted."]}, "run_times": ["search of many r²SCAN relaxations, four at a time, in the small cell, 12 runs (96 atoms): 814 to 2,172 s each on 16 vCPUs (AMD EPYC).", "r²SCAN relaxation, in the main cell, 55 runs: 53 to 517 s each on 8 vCPUs (AMD EPYC, Intel Xeon).", "HSE06 band edges, in the primitive cell (12 atoms): 13 s on 32 vCPUs (AMD EPYC).", "r²SCAN band edges, in the primitive cell, 2 runs (12 atoms): 6 to 14 s each on 32 vCPUs (AMD EPYC).", "HSE06 relaxation, in the main cell, 34 runs: 6 to 33 s each on one H100.", "r²SCAN relaxation, in the large cell, 5 runs: 5 to 10 s each on one H100.", "PBE0 relaxation, in the main cell, 6 runs: 6 to 15 s each on one H100.", "PBE0 band edges, in the primitive cell (12 atoms): 22 s on 32 vCPUs (AMD EPYC)."]}